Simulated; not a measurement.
{"formula": "YCo2Rh2B4", "space_group": "P4_2mc", "property": "magnetic ground state among collinear orders", "method": {"name": "r²SCAN", "program": "dft", "known_error": "On metals of V to Ni other than oxides and halides in our tests, it told rightly whether a magnet has a net moment or is an antiferromagnet in 82 of 96, made strong magnets' net moments 14% too large on average, and gave moments to 13 of 22 that have no magnetic order. Its competing phases and elements may have used any of our builds. Put on one zero, their energies agreed within 0.13 meV per atom in nine of ten, but about one magnetic run in fifty ended in another state."}, "notes": ["The moments are spins alone, and a site's is that within a sphere whose radius is about 0.4 of its atom's shortest bond.", "r²SCAN puts the magnetic metals Cr, Fe and Co too low in energy beside many of their compounds, so one that has been made can seem unstable, most of all where that element is among its competing phases.", "Plain r²SCAN's moments in the antiferromagnetic metals that we tested were about right where the measured ones are large, but 1 to 2 μB too high where those are about 2 μB or less. Plain r²SCAN also gives moments, small or large, to many metals that have no magnetic order."], "caution": "Some of these results are doubtful; see the notes after them.", "structure": {"cell": {"a": 5.196, "c": 7.164}, "sites": [["Y", "2c", 0, 0.5, 0], ["Co", "4d", 0.2536, 0, 0.145], ["Rh", "4e", 0.2465, 0.5, 0.3674], ["B", "4d", 0.1642, 0, 0.851], ["B", "4e", 0.3162, 0.5, 0.6646]], "relaxed_in": "r²SCAN", "starting_structure": "a calculated one from the Materials Project"}, "values": {"magnetic_order": "antiferromagnetic", "kind_of_order_is_decided_in_this_method": true, "net_moment_μB_per_formula_unit": 0.0, "site_moments_μB": {"Co": [0.96, -0.96], "Rh": [0.08, -0.08]}, "list_of_orders": [{"order": "the ground state's order (spins opposed in none of the Co–Co pairs at 2.55 Å, all at 2.65 Å, half at 4.05 Å and all at 7.17 Å)", "energy_meV_per_magnetic_atom": -10.3}, {"order": "spins opposed in none of the Co–Co pairs at 2.55 Å, none at 2.65 Å, half at 4.05 Å and all at 7.17 Å", "energy_meV_per_magnetic_atom": -1.6}, {"order": "parallel spins", "energy_meV_per_magnetic_atom": 0}, {"order": "spins opposed in none of the Co–Co pairs at 2.55 Å, all at 2.65 Å, half at 4.05 Å and none at 7.17 Å", "energy_meV_per_magnetic_atom": 5.0}, {"order": "spins opposed in all of the Co–Co pairs at 2.55 Å, all at 2.65 Å, half at 4.05 Å and all at 7.17 Å", "energy_meV_per_magnetic_atom": 41}]}, "ground_state": {"method": "r²SCAN", "program": "dft", "energy_above_hull_meV_per_atom": 81}, "notes_on_the_results": {"notes": ["By their coarse meshes of k-points, the list's energies can be several meV off.", "Spins are parallel out to 2.56 Å, and opposed in all of the Co–Co pairs at 2.64 Å.", "This is the lowest state found from 15 collinear starts. The list's distances and energies, per Co, are from rougher runs with fewer k-points, on the structure relaxed from parallel spins. With the two compared states relaxed and with the full k-points, this state lies 15.1 meV per Co below parallel spins. The list leaves out further states, from +14.9 up.", "In its magnetic order, a distortion shifts atoms by up to 0.03 Å, which is averaged out in the structure that is given."]}}